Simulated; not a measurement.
{"formula": "YTi2In4", "space_group": "I4/mmm", "property": "Bader charges", "method": {"name": "r²SCAN, with Bader's analysis of the density", "program": "our DFT code", "known_error": "In our tests on over 100 crystals, our DFT code's and VASP's mean charges of an element differed by 0.01 e in the median, and by about 0.3 e at most, in perchlorates, where our DFT code's match a calculation with all the electrons."}, "notes": ["A Bader charge is not an oxidation state: in a salt it's usually smaller, and in an alloy it also counts how the atoms share the space.", "Our own script averages the atoms' charges, and gives any maximum of the density on a bond between two like atoms of a non-metal or metalloid to those atoms.", "Electrons between the atoms, as in an electride, count as an atom's unless the density has a maximum there.", "The remaining notes are on the crystal's structure and ground state.", "r²SCAN can give a metal moments that are too large, or that the real one lacks, and can choose the wrong order."], "structure": {"cell": {"a": 7.263, "c": 5.829}, "sites": [["Y", "2a", 0, 0, 0], ["Ti", "4d", 0, 0.5, 0.25], ["In", "8h", 0.2991, 0.2991, 0]], "relaxed_in": "r²SCAN", "starting_structure": "a calculated one from the Alexandria database"}, "values": {"mean_charges_e": {"Y": 1.55, "Ti": 0.93, "In": -0.86}, "mean_basin_volumes_Å3": {"Y": 17.7, "Ti": 14.3, "In": 26.9}}, "ground_state": {"method": "r²SCAN", "program": "our DFT code", "energy_above_hull_meV_per_atom": 11, "magnetic_order": "antiferromagnetic"}, "run_times": {"this_property": ["Our DFT code, r²SCAN single point with Bader charges (14 atoms, 320 k-points, spin-polarised): 40 s on 16 vCPUs (AMD EPYC)."]}}